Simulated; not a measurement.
{"formula": "Ba3AsN", "space_group": "P6_3/mmc", "property": "refractive index and optical absorption", "method": {"name": "r²SCAN+rVV10 by independent particles, moved to HSE06's gap, without excitons, local fields, phonons or spin–orbit coupling", "program": "dft", "known_error": "In our tests on 54 crystals with direct gaps over 1.2 eV, it missed the refractive index measured below the gap by 3% on average, while Abbe numbers were about a quarter too high, and absorption near the edge was often only half the measured."}, "notes": ["The onsets share the error of HSE06's gap. In our tests on 150 semiconductors to which it gave 1 to 4 eV, HSE06 missed the measured gap by 0.3 eV on average, and was up to about 1 eV too narrow in ionic ones."], "caution": "Some of these results are doubtful; see the notes after them.", "values": {"refractive_index_at_long_wavelengths": 2.91, "electronic_permittivity": 8.44, "refractive_index_at_589_nm": 3.56, "refractive_index_at_589_nm_by_polarisation": {"across c": 3.58, "along c": 3.53}, "birefringence_at_long_wavelengths": 0.117, "birefringence_at_589_nm": 0.055, "abbe_number": null, "onset_of_direct_absorption_at_1_per_μm_eV": 1.7, "onset_above_band_gap_eV": 0.23, "onset_of_direct_absorption_at_10_per_μm_eV": 2.07, "direct_absorption_at_589_nm_per_μm": 11, "efficiency_of_an_ideal_solar_cell_0.5_μm_thick_by_direct_absorption_percent": 24.4}, "structure": {"cell": {"a": 7.27, "c": 6.51}, "sites": [["Ba", "6h", 0.8351, 0.6702, 0.25], ["As", "2c", "1/3", "2/3", 0.25], ["N", "2a", 0, 0, 0]], "relaxed_in": "r²SCAN+rVV10", "starting_structure": "a calculated one from the Open Quantum Materials Database"}, "ground_state": {"method": "r²SCAN+rVV10", "program": "dft", "energy_above_hull_meV_per_atom": 0, "magnetic_order": "none"}, "notes_on_the_results": {"notes": ["Every transition is moved up by 0.40 eV, which makes the least direct gap 1.46 eV, as in HSE06. That is also its band gap.", "The transition across r²SCAN+rVV10's least direct gap, at Γ, is forbidden or nearly so: its Kane energy 2|p|²/m is under 0.01 eV. The first transition at that point whose mean Kane energy is 1 eV or more lies 0.22 eV higher.", "Some polarisation reaches 1 per μm at 1.68 eV, and at 1.90 eV all of them do, a spread of 0.21 eV. By axis, it is first reached at 1.68 eV across c and 1.90 eV along c.", "Up to 8 eV, the mean ε₂, smoothed, has a peak of 12 at 4.1 eV.", "Light of 589 nm lies above the direct gap, so the index there is the real part of a complex one, which we haven't tested and which can change fast with the wavelength. The mean index rises by 0.0710 from 656 to 486 nm, for an Abbe number of 36.0, which doesn't count, since the crystal absorbs at or near those wavelengths.", "Sunlight (AM1.5G) offers 30.3 mA/cm² above the band gap of 1.46 eV, of which a film 500 nm thick on a mirror, with no reflection at its front, absorbs 22.8. With only the radiative loss of a perfect absorber with that gap, a film's efficiency would be 24.4%.", "The remaining notes are on the crystal's structure and ground state.", "At its size, the gap in r²SCAN+rVV10 is typically 20 to 40% too narrow, by our tests, and can be under half the real one."]}, "run_times": {"this_property": ["HSE06 single point with band energies (10 atoms, 4×4×4 k-mesh, bands at 2 k-points): 28 s on 16 vCPUs (AMD EPYC).", "r²SCAN+rVV10 single point with independent-particle optics, 2 runs (10 atoms, 80 k-points): 20 s (1 k-point for the optics, 47 empty bands) and 10 min (83 empty bands) on 4 vCPUs (AMD EPYC).", "Together these used 50 vCPU-minutes."]}}